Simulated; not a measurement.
{"formula": "La4Ru2Ag5", "space_group": "P2/m", "property": "relaxed structure and formation energy", "method": {"name": "r²SCAN", "program": "dft", "known_error": "On alloys and other crystals with few anions or none in our tests, it missed measured formation enthalpies by 0.05 eV per atom and volumes by 1.5% on average. Its competing phases and elements may have used any of our builds. Put on one zero, their energies agreed within 0.13 meV per atom in nine of ten, but about one magnetic run in fifty ended in another state."}, "notes": ["The hull is built from a list of measured and predicted phases of these elements, in the same method. Most of those were relaxed by a learned potential and then loosely by DFT, which in a few left the potential's cell as it was.", "In our tests the cohesive energies of 22 transition metals missed by 0.4 eV per atom on average, and a compound carries its elements' errors in proportion.", "The states at the Fermi level are averaged over about 0.1 eV.", "A label such as La1 counts that element's sites, in the structure's order.", "The formation energy is relative to double hcp La, hcp Ru and fcc Ag.", "Our list of phases has no other structure of this formula, so none was compared."], "structure": {"cell": {"a": 7.489, "b": 4.106, "c": 8.794, "beta": 96.27}, "sites": [["La", "2m", 0.2689, 0, 0.595], ["La", "2m", 0.2959, 0, 0.1628], ["Ru", "2n", 0.4522, 0.5, 0.3581], ["Ag", "1b", 0, 0.5, 0], ["Ag", "2n", 0.0507, 0.5, 0.3383], ["Ag", "2n", 0.3358, 0.5, 0.8821]], "relaxed_in": "r²SCAN", "before_relaxation": {"source": "a calculated one from the Alexandria database", "space_group": "P2/m", "cell": {"a": 7.562, "b": 4.055, "c": 8.98, "beta": 96.05}, "sites": [["La", "2m", 0.2718, 0, 0.5876], ["La", "2m", 0.2998, 0, 0.1613], ["Ru", "2n", 0.4495, 0.5, 0.3564], ["Ag", "1b", 0, 0.5, 0], ["Ag", "2n", 0.0481, 0.5, 0.3354], ["Ag", "2n", 0.3334, 0.5, 0.8783]]}}, "values": {"formation_energy_eV_per_atom": -0.221, "energy_above_hull_meV_per_atom": 50, "cohesive_energy_eV_per_atom": 4.1, "band_gap_eV": 0.0, "states_at_fermi_level_per_eV_per_atom": 0.52, "unenhanced_sommerfeld_coefficient_mJ_per_K2_per_mol_of_atoms": 1.23, "density_g_per_cm3": 8.01, "volume_Å3_per_atom": 24.43, "magnetic_order": "none", "dimensions_of_bonding": 3, "is_polar": false, "nearest_neighbours_Å": {"Ru–Ru": 2.52, "Ru–Ag": 2.78, "Ag–Ag": 2.82, "La–Ru": 2.85}, "neighbours": {"La1": "4 Ru (2 at 2.93 and 2 at 3.33 Å), 6 Ag (4 at 3.25 and 2 at 3.34 Å) and 6 La at 3.69 to 4.19 Å", "La2": "2 Ru at 2.85 Å (92° apart), 8 Ag (2 at 3.24, 4 at 3.25 and 2 at 3.49 Å) and 2 La at 3.69 and 3.83 Å", "Ru": "1 Ru at 2.52 Å, 2 Ag at 2.78 and 2.99 Å and 6 La (2 at 2.85, 2 at 2.93 and 2 at 3.33 Å)", "Ag1": "4 Ag (2 at 2.82 and 2 at 2.96 Å) and 4 La at 3.24 Å", "Ag2": "3 Ag (1 at 2.96, 1 at 3.02 and 1 at 3.30 Å), 1 Ru at 2.99 Å and 6 La (4 at 3.25 and 2 at 3.34 Å)", "Ag3": "1 Ru at 2.78 Å, 3 Ag (1 at 2.82, 1 at 3.04 and 1 at 3.30 Å) and 6 La (4 at 3.25 and 2 at 3.49 Å)"}, "lowest_mixture_of_other_formulas": [{"formula": "LaAg2", "space_group": "Imma", "share_of_atoms": 0.682, "formation_energy_eV_per_atom": -0.3, "structure_is_from": "the Materials Project"}, {"formula": "LaRu", "space_group": "P6_3/mmc", "share_of_atoms": 0.273, "formation_energy_eV_per_atom": -0.244, "structure_is_from": "OQMD"}, {"formula": "Ru", "share_of_atoms": 0.045}], "energy_above_that_mixture_meV_per_atom": 50}, "notes_on_the_results": {"notes": ["DFT reaches this structure both by itself and after a learned potential has taken the relaxation's first steps. No distortion of lower symmetry was looked for, except any that an order of spins or orbitals brings, so the crystal may be unstable against one.", "No lower state came from starting with parallel or opposed spins."]}, "run_times": {"relaxation_and_ground_state": ["The learned potential PET-MAD, first guess at the structure, which DFT may not use (11 atoms): 13 s on 4 vCPUs (AMD EPYC).", "r²SCAN single point, 4 runs (11 atoms): from 14 s (120 k-points, light settings) to 27 s (36 k-points, spin-polarised) on 4 vCPUs, summing to 83 s.", "r²SCAN single point, 9 runs: from 10 s (11 atoms, 120 k-points, spin-polarised, light settings) to 28 s (22 atoms, 60 k-points, spin-polarised, light settings) on 16 vCPUs (AMD EPYC), summing to 2.9 min.", "r²SCAN relaxation, 2 runs (11 atoms): 13 s (60 k-points, 7 steps) and 25 s (140 k-points, 10 steps) on 16 vCPUs (AMD EPYC).", "r²SCAN single point with band energies (11 atoms, 180 k-points, bands at 251 k-points): 23 s on 16 vCPUs (AMD EPYC).", "Together these used 69 vCPU-minutes."]}}